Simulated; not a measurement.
{"formula": "C6H10S", "space_group": "C2/c", "property": "effective masses", "method": {"name": "r²SCAN+rVV10 without spin–orbit coupling or phonons, as the bare bands' conductivity masses, averaged over each edge's carriers at 300 K", "program": "The DFT code and BoltzTraP2 26.3.1"}, "notes": ["A carrier's mass is the harmonic mean over directions.", "The distance to the next band is the least at one k-point, among the states within 0.1 eV of the edge.", "Coordinates of k are in the reciprocal axes of the conventional cell.", "The remaining notes are on the crystal's structure and ground state.", "In a crystal of molecules, the gap in r²SCAN+rVV10 was typically 35 to 45% narrower than by G₀W₀ in our tests."], "caution": "Some of these results are doubtful; see the notes after them.", "structure": {"cell": {"a": 11.016, "b": 10.119, "c": 5.909, "beta": 102.84}, "sites": [["C", "8f", 0.0639, 0.2184, 0.0701], ["C", "8f", 0.1746, 0.2883, 0.2074], ["C", "8f", 0.1794, 0.4175, 0.2511], ["H", "8f", 0.0094, 0.2872, 0.5115], ["H", "8f", 0.0881, 0.1556, 0.9361], ["H", "8f", 0.1009, 0.4815, 0.1815], ["H", "8f", 0.2541, 0.2261, 0.2808], ["H", "8f", 0.238, 0.037, 0.6438], ["S", "4e", 0, 0.1026, 0.25]], "relaxed_in": "r²SCAN+rVV10", "starting_structure": "a measured one from the Crystallography Open Database"}, "values": {"electron_mass_mₑ": 1.2, "electron_masses_by_direction_mₑ": {"along b": 0.78, "at 9° from [10−1]": 1.4, "at 25° from [101]": 2.4}, "electron_density_of_states_mass_mₑ": 1.3, "effective_density_of_conduction_states_at_300_K_per_cm3": 3.7e+19, "conduction_bottom_at": "Γ", "distance_to_the_next_conduction_band_eV": 0.34, "hole_mass_mₑ": 9.0, "hole_masses_by_direction_mₑ": {"at 16° from [101]": 4.8, "along b": 11, "at 19° from [10−1]": 29}, "hole_density_of_states_mass_mₑ": 11, "effective_density_of_valence_states_at_300_K_per_cm3": 9.6e+20, "valence_top_at": "near k = (0, 0.76, 0)", "distance_to_the_next_valence_band_eV": 0.0}, "ground_state": {"method": "r²SCAN+rVV10", "program": "dft", "energy_above_hull_meV_per_atom": 170, "magnetic_order": "none"}, "notes_on_the_results": {"notes": ["The remaining notes are on the crystal's structure and ground state.", "Its volume ends 7% smaller than in the measured structure from which it began. The calculation leaves out thermal and zero-point expansion."], "on_the_method": {"known_error": "We have no test on crystals of molecules or on bands as narrow as its holes', whose masses depend strongly on the functional, and whose real carriers often hop as small polarons."}}, "run_times": {"this_property": ["r²SCAN+rVV10 single point with band energies, 6 runs (34 atoms, 30 k-points): from 6 s (bands at 1 k-point) to 18 s (bands at 320 k-points) on 16 vCPUs, summing to 74 s.", "BoltzTraP2, band interpolation and Boltzmann transport (34 atoms, 4 bands, 558 irreducible k-points): 5 s on 4 vCPUs (Intel Xeon).", "Together these used 20 vCPU-minutes."]}}